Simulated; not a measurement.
{"material": "amorphous Nb₀.₉Sc₀.₁O₂.₄ on GaN", "family": "amorphous insulators on GaN and silicon carbide", "design": {"channel": "GaN", "host": "Nb", "guest": "Sc", "share": 0.1, "nitrogen": 0}, "what": "one periodic stack of amorphous Nb₀.₉Sc₀.₁O₂.₄ and GaN(0001), with two interfaces", "formula": "Ga120Nb27Sc3H18N120O81", "method": "Quenched from the melt with the learned potential PET-MAD, and partly relaxed in r²SCAN with the channel's inner planes held. The barriers use this stack's line-up, HSE06 edges for the channel, and dielectric-dependent PBE0 edges for the vibrating glass. The channel is two mirrored halves, whose backs are capped with hydrogen and face each other across a gap.", "check_against_measurements": {"summary": "Barriers for holes were compared with 18 photoemission values from three groups, mostly of simple oxides on GaN. A change of insulator within one group's values was 0.63 eV off, against 1.03 eV for predicting no change, but among the metal oxides alone it was hardly better than predicting no change. Barriers for electrons failed the same check (1.6 eV off, no better than no change), and oxynitrides, the interface's own dipole and the other properties are unchecked.", "properties": {"barrier for holes": {"bar": "missed, with an error in a change of 0.63 eV, where 0.5 was allowed and predicting no change gives 1.03", "least_change_taken_as_resolved": "0.65 eV"}}, "failed": {"barrier for electrons": "an error in a change of 1.63 eV, against a bar of 0.50 and 1.60 for predicting no change"}}, "known_limit": "Against 12 measured cases on GaN and SiC, ten of this method's conduction edges were within about 0.8 eV, as often high as low. MgO's was about 3 eV too low, and that of an oxide of Al and Ti 1.5 eV too high. So a change in the barrier for electrons between insulators was no better than predicting none.", "caveats": ["By our own rule, a cell is partly crystallised if its cations' strongest Bragg peak is over half a perfect crystal's. Glassy ones have 0.15 to 0.4 of it, and some lie between.", "The hybrid's gaps of these glasses can miss those of real films by about 2 eV either way. Silica's is 9.9 eV against a measured 8.9 (Afanas'ev and Stesmans, 2000), and MgO's barriers on GaN are 2.3 eV for holes and 0.1 for electrons, against a measured 1.2 and 2.8 (Supardan and colleagues, 2019)."], "quench_ps": 13.8, "partly_crystallised": false, "strongest_bragg_peak_of_the_cations": 0.275, "barriers_ev": {"electrons": 0.838, "holes": 1.435}, "r2scan_gap_at_one_k_point_ev": 2.381, "largest_force_left_ev_angstrom": 0.791, "structure_from_learned_potential": {"lattice_angstrom": [[9.567, 5.524, 0.0], [-9.567, 5.524, 0.0], [0.0, 0.0, 49.275]], "sites_fractional": [["Ga", 0.9969, 0.4993, 0.5674], ["Ga", 0.1629, 0.8271, 0.567], ["Ga", 0.0128, 0.9967, 0.5726], ["Ga", 0.1636, 0.3361, 0.5701], ["Ga", 0.3344, 0.6627, 0.5706], ["Ga", 0.3356, 0.1766, 0.5687], ["Ga", 0.4999, 0.4992, 0.5684], ["Ga", 0.6668, 0.8333, 0.5638], ["Ga", 0.493, 0.0025, 0.573], ["Ga", 0.6639, 0.3324, 0.5706], ["Ga", 0.8305, 0.6677, 0.5697], ["Ga", 0.8334, 0.1646, 0.5696], ["N", 0.1692, 0.6627, 0.556], ["N", 0.3298, 0.0026, 0.5566], ["N", 0.1652, 0.1703, 0.5571], ["N", 0.3327, 0.4975, 0.5559], ["N", 0.4994, 0.8374, 0.558], ["N", 0.5019, 0.3345, 0.555], ["N", 0.6639, 0.6668, 0.5553], ["N", 0.8402, 0.9982, 0.5583], ["N", 0.6639, 0.1628, 0.5581], ["N", 0.8287, 0.4997, 0.5565], ["N", 0.9985, 0.8304, 0.555], ["N", 0.9964, 0.3313, 0.5555], ["Ga", 0.1672, 0.6659, 0.5165], ["Ga", 0.3333, 0.001, 0.5171], ["Ga", 0.1663, 0.1672, 0.5174], ["Ga", 0.3329, 0.4991, 0.5169], ["Ga", 0.4981, 0.8342, 0.517], ["Ga", 0.5003, 0.3331, 0.5163], ["Ga", 0.6665, 0.6652, 0.5159], ["Ga", 0.8367, 0.0014, 0.5171], ["Ga", 0.6657, 0.166, 0.5178], ["Ga", 0.832, 0.4997, 0.517], ["Ga", 0.9996, 0.8335, 0.5165], ["Ga", 0.0002, 0.3331, 0.5165], ["N", 0.0, 0.5, 0.5037], ["N", 0.1667, 0.8333, 0.5037], ["N", 0.0, 0.0, 0.5037], ["N", 0.1667, 0.3333, 0.5037], ["N", 0.3333, 0.6667, 0.5037], ["N", 0.3333, 0.1667, 0.5037], ["N", 0.5, 0.5, 0.5037], ["N", 0.6667, 0.8333, 0.5037], ["N", 0.5, 0.0, 0.5037], ["N", 0.6667, 0.3333, 0.5037], ["N", 0.8333, 0.6667, 0.5037], ["N", 0.8333, 0.1667, 0.5037], ["Ga", 0.0, 0.5, 0.464], ["Ga", 0.1667, 0.8333, 0.464], ["Ga", 0.0, 0.0, 0.464], ["Ga", 0.1667, 0.3333, 0.464], ["Ga", 0.3333, 0.6667, 0.464], ["Ga", 0.3333, 0.1667, 0.464], ["Ga", 0.5, 0.5, 0.464], ["Ga", 0.6667, 0.8333, 0.464], ["Ga", 0.5, 0.0, 0.464], ["Ga", 0.6667, 0.3333, 0.464], ["Ga", 0.8333, 0.6667, 0.464], ["Ga", 0.8333, 0.1667, 0.464], ["N", 0.1667, 0.6667, 0.451], ["N", 0.3333, 1.0, 0.451], ["N", 0.1667, 0.1667, 0.451], ["N", 0.3333, 0.5, 0.451], ["N", 0.5, 0.8333, 0.451], ["N", 0.5, 0.3333, 0.451], ["N", 0.6667, 0.6667, 0.451], ["N", 0.8333, 1.0, 0.451], ["N", 0.6667, 0.1667, 0.451], ["N", 0.8333, 0.5, 0.451], ["N", 0.0, 0.8333, 0.451], ["N", 1.0, 0.3333, 0.451], ["Ga", 0.1667, 0.6667, 0.4113], ["Ga", 0.3333, 1.0, 0.4113], ["Ga", 0.1667, 0.1667, 0.4113], ["Ga", 0.3333, 0.5, 0.4113], ["Ga", 0.5, 0.8333, 0.4113], ["Ga", 0.5, 0.3333, 0.4113], ["Ga", 0.6667, 0.6667, 0.4113], ["Ga", 0.8333, 1.0, 0.4113], ["Ga", 0.6667, 0.1667, 0.4113], ["Ga", 0.8333, 0.5, 0.4113], ["Ga", 0.0, 0.8333, 0.4113], ["Ga", 1.0, 0.3333, 0.4113], ["N", 0.0, 0.5, 0.3983], ["N", 0.1667, 0.8333, 0.3983], ["N", 0.0, 0.0, 0.3983], ["N", 0.1667, 0.3333, 0.3983], ["N", 0.3333, 0.6667, 0.3983], ["N", 0.3333, 0.1667, 0.3983], ["N", 0.5, 0.5, 0.3983], ["N", 0.6667, 0.8333, 0.3983], ["N", 0.5, 0.0, 0.3983], ["N", 0.6667, 0.3333, 0.3983], ["N", 0.8333, 0.6667, 0.3983], ["N", 0.8333, 0.1667, 0.3983], ["Ga", 0.0, 0.5, 0.3586], ["Ga", 0.1667, 0.8333, 0.3586], ["Ga", 0.0, 0.0, 0.3586], ["Ga", 0.1667, 0.3333, 0.3586], ["Ga", 0.3333, 0.6667, 0.3586], ["Ga", 0.3333, 0.1667, 0.3586], ["Ga", 0.5, 0.5, 0.3586], ["Ga", 0.6667, 0.8333, 0.3586], ["Ga", 0.5, 0.0, 0.3586], ["Ga", 0.6667, 0.3333, 0.3586], ["Ga", 0.8333, 0.6667, 0.3586], ["Ga", 0.8333, 0.1667, 0.3586], ["N", 0.1667, 0.6667, 0.3456], ["N", 0.3333, 1.0, 0.3456], ["N", 0.1667, 0.1667, 0.3456], ["N", 0.3333, 0.5, 0.3456], ["N", 0.5, 0.8333, 0.3456], ["N", 0.5, 0.3333, 0.3456], ["N", 0.6667, 0.6667, 0.3456], ["N", 0.8333, 1.0, 0.3456], ["N", 0.6667, 0.1667, 0.3456], ["N", 0.8333, 0.5, 0.3456], ["N", 0.0, 0.8333, 0.3456], ["N", 1.0, 0.3333, 0.3456], ["H", 0.3333, 1.0, 0.3249], ["H", 0.1667, 0.1667, 0.3249], ["H", 0.3333, 0.5, 0.3249], ["H", 0.5, 0.8333, 0.3249], ["H", 0.6667, 0.6667, 0.3249], ["H", 0.6667, 0.1667, 0.3249], ["H", 0.8333, 0.5, 0.3249], ["H", 0.0, 0.8333, 0.3249], ["H", 1.0, 0.3333, 0.3249], ["Ga", 0.0006, 0.499, 0.0006], ["Ga", 0.1655, 0.8369, 0.9972], ["Ga", 0.9993, 0.0027, 0.9999], ["Ga", 0.1644, 0.3363, 0.0032], ["Ga", 0.3317, 0.6674, 0.0008], ["Ga", 0.3311, 0.1703, 0.0001], ["Ga", 0.4989, 0.5029, 0.0], ["Ga", 0.6678, 0.8354, 0.0], ["Ga", 0.5001, 0.0032, 0.0014], ["Ga", 0.6677, 0.3346, 0.0003], ["Ga", 0.8377, 0.6653, 0.9997], ["Ga", 0.836, 0.1693, 0.0004], ["N", 0.1657, 0.6713, 0.012], ["N", 0.3314, 0.0029, 0.0121], ["N", 0.1646, 0.1677, 0.0138], ["N", 0.3342, 0.5038, 0.0141], ["N", 0.5002, 0.8347, 0.0137], ["N", 0.5003, 0.3355, 0.0125], ["N", 0.6693, 0.6677, 0.0117], ["N", 0.8329, 0.0008, 0.0129], ["N", 0.6681, 0.1684, 0.0129], ["N", 0.8337, 0.4989, 0.014], ["N", 0.0004, 0.8356, 0.0124], ["N", 0.9985, 0.3344, 0.0149], ["Ga", 0.1663, 0.6677, 0.0521], ["Ga", 0.3323, 0.9999, 0.0522], ["Ga", 0.1662, 0.1662, 0.053], ["Ga", 0.334, 0.501, 0.0532], ["Ga", 0.5003, 0.8334, 0.0528], ["Ga", 0.5002, 0.3336, 0.0524], ["Ga", 0.6675, 0.6668, 0.0521], ["Ga", 0.8336, 0.0002, 0.0525], ["Ga", 0.6674, 0.1672, 0.0526], ["Ga", 0.8335, 0.4998, 0.0529], ["Ga", 0.0005, 0.8335, 0.0521], ["Ga", 0.9994, 0.3336, 0.0535], ["N", 0.0, 0.5, 0.0657], ["N", 0.1667, 0.8333, 0.0657], ["N", 0.0, 0.0, 0.0657], ["N", 0.1667, 0.3333, 0.0657], ["N", 0.3333, 0.6667, 0.0657], ["N", 0.3333, 0.1667, 0.0657], ["N", 0.5, 0.5, 0.0657], ["N", 0.6667, 0.8333, 0.0657], ["N", 0.5, 0.0, 0.0657], ["N", 0.6667, 0.3333, 0.0657], ["N", 0.8333, 0.6667, 0.0657], ["N", 0.8333, 0.1667, 0.0657], ["Ga", 0.0, 0.5, 0.1054], ["Ga", 0.1667, 0.8333, 0.1054], ["Ga", 0.0, 0.0, 0.1054], ["Ga", 0.1667, 0.3333, 0.1054], ["Ga", 0.3333, 0.6667, 0.1054], ["Ga", 0.3333, 0.1667, 0.1054], ["Ga", 0.5, 0.5, 0.1054], ["Ga", 0.6667, 0.8333, 0.1054], ["Ga", 0.5, 0.0, 0.1054], ["Ga", 0.6667, 0.3333, 0.1054], ["Ga", 0.8333, 0.6667, 0.1054], ["Ga", 0.8333, 0.1667, 0.1054], ["N", 0.1667, 0.6667, 0.1184], ["N", 0.3333, 1.0, 0.1184], ["N", 0.1667, 0.1667, 0.1184], ["N", 0.3333, 0.5, 0.1184], ["N", 0.5, 0.8333, 0.1184], ["N", 0.5, 0.3333, 0.1184], ["N", 0.6667, 0.6667, 0.1184], ["N", 0.8333, 1.0, 0.1184], ["N", 0.6667, 0.1667, 0.1184], ["N", 0.8333, 0.5, 0.1184], ["N", 0.0, 0.8333, 0.1184], ["N", 1.0, 0.3333, 0.1184], ["Ga", 0.1667, 0.6667, 0.1581], ["Ga", 0.3333, 1.0, 0.1581], ["Ga", 0.1667, 0.1667, 0.1581], ["Ga", 0.3333, 0.5, 0.1581], ["Ga", 0.5, 0.8333, 0.1581], ["Ga", 0.5, 0.3333, 0.1581], ["Ga", 0.6667, 0.6667, 0.1581], ["Ga", 0.8333, 1.0, 0.1581], ["Ga", 0.6667, 0.1667, 0.1581], ["Ga", 0.8333, 0.5, 0.1581], ["Ga", 0.0, 0.8333, 0.1581], ["Ga", 1.0, 0.3333, 0.1581], ["N", 0.0, 0.5, 0.1711], ["N", 0.1667, 0.8333, 0.1711], ["N", 0.0, 0.0, 0.1711], ["N", 0.1667, 0.3333, 0.1711], ["N", 0.3333, 0.6667, 0.1711], ["N", 0.3333, 0.1667, 0.1711], ["N", 0.5, 0.5, 0.1711], ["N", 0.6667, 0.8333, 0.1711], ["N", 0.5, 0.0, 0.1711], ["N", 0.6667, 0.3333, 0.1711], ["N", 0.8333, 0.6667, 0.1711], ["N", 0.8333, 0.1667, 0.1711], ["Ga", 0.0, 0.5, 0.2108], ["Ga", 0.1667, 0.8333, 0.2108], ["Ga", 0.0, 0.0, 0.2108], ["Ga", 0.1667, 0.3333, 0.2108], ["Ga", 0.3333, 0.6667, 0.2108], ["Ga", 0.3333, 0.1667, 0.2108], ["Ga", 0.5, 0.5, 0.2108], ["Ga", 0.6667, 0.8333, 0.2108], ["Ga", 0.5, 0.0, 0.2108], ["Ga", 0.6667, 0.3333, 0.2108], ["Ga", 0.8333, 0.6667, 0.2108], ["Ga", 0.8333, 0.1667, 0.2108], ["N", 0.1667, 0.6667, 0.2238], ["N", 0.3333, 1.0, 0.2238], ["N", 0.1667, 0.1667, 0.2238], ["N", 0.3333, 0.5, 0.2238], ["N", 0.5, 0.8333, 0.2238], ["N", 0.5, 0.3333, 0.2238], ["N", 0.6667, 0.6667, 0.2238], ["N", 0.8333, 1.0, 0.2238], ["N", 0.6667, 0.1667, 0.2238], ["N", 0.8333, 0.5, 0.2238], ["N", 0.0, 0.8333, 0.2238], ["N", 1.0, 0.3333, 0.2238], ["H", 0.3333, 1.0, 0.2445], ["H", 0.1667, 0.1667, 0.2445], ["H", 0.3333, 0.5, 0.2445], ["H", 0.5, 0.8333, 0.2445], ["H", 0.6667, 0.6667, 0.2445], ["H", 0.6667, 0.1667, 0.2445], ["H", 0.8333, 0.5, 0.2445], ["H", 0.0, 0.8333, 0.2445], ["H", 1.0, 0.3333, 0.2445], ["Nb", 0.4844, 0.5222, 0.834], ["O", 0.8564, 0.1697, 0.6068], ["O", 0.0952, 0.2852, 0.7546], ["O", 0.19, 0.9388, 0.6515], ["O", 0.8676, 0.6401, 0.9638], ["Nb", 0.6532, 0.0259, 0.7657], ["Nb", 0.1896, 0.5044, 0.8454], ["O", 0.9421, 0.8229, 0.9147], ["O", 0.6889, 0.2236, 0.8634], ["O", 0.7134, 0.8794, 0.7676], ["O", 0.9933, 0.4732, 0.9636], ["O", 0.2118, 0.0884, 0.9123], ["Sc", 0.7657, 0.6779, 0.8933], ["O", 0.7859, 0.0262, 0.8611], ["O", 0.8252, 0.1875, 0.7655], ["O", 0.5764, 0.1858, 0.8187], ["Sc", 0.9947, 0.7955, 0.6269], ["O", 0.849, 0.1768, 0.8193], ["O", 0.0939, 0.1288, 0.87], ["O", 0.2311, 0.4437, 0.7086], ["O", 0.4192, 0.7421, 0.7631], ["O", 0.2269, 0.1724, 0.7193], ["O", 0.099, 0.4035, 0.6538], ["O", 0.7963, 0.4612, 0.8308], ["O", 0.7755, 0.5548, 0.703], ["Nb", 0.1767, 0.5424, 0.6912], ["O", 0.3747, 0.0249, 0.7104], ["O", 0.1618, 0.8648, 0.9597], ["O", 0.6511, 0.8419, 0.9626], ["O", 0.077, 0.149, 0.7958], ["O", 0.3846, 0.4224, 0.6473], ["Nb", 0.2895, 0.2377, 0.8843], ["Nb", 0.9884, 0.2508, 0.7919], ["Nb", 0.5229, 0.365, 0.6301], ["O", 0.3401, 0.2217, 0.7728], ["Nb", 0.9482, 0.6341, 0.8351], ["O", 0.0844, 0.4197, 0.8091], ["Nb", 0.9998, 0.313, 0.9392], ["O", 0.5338, 0.331, 0.7174], ["O", 0.1099, 0.6242, 0.8439], ["Nb", 0.014, 0.7972, 0.7668], ["O", 0.3125, 0.6319, 0.6613], ["Nb", 0.2787, 0.0034, 0.6202], ["O", 0.5038, 0.3601, 0.8181], ["O", 0.6103, 0.4887, 0.8623], ["Nb", 0.6041, 0.3218, 0.8497], ["O", 0.1659, 0.3568, 0.9661], ["O", 0.5226, 0.9182, 0.8563], ["Nb", 0.6751, 0.5043, 0.7341], ["Nb", 0.9563, 0.3375, 0.6259], ["Nb", 0.8466, 0.4919, 0.6721], ["O", 0.1666, 0.327, 0.9181], ["Nb", 0.084, 0.9439, 0.9368], ["O", 0.3159, 0.388, 0.857], ["Nb", 0.318, 0.3468, 0.9446], ["O", 0.577, 0.6969, 0.8494], ["O", 0.6554, 0.3923, 0.767], ["O", 0.9735, 0.4745, 0.6955], ["O", 0.9016, 0.7126, 0.8615], ["Nb", 0.9494, 0.1637, 0.8767], ["O", 0.4674, 0.8542, 0.9106], ["Nb", 0.4979, 0.8443, 0.9479], ["O", 0.4616, 0.4945, 0.9629], ["Nb", 0.8291, 0.4812, 0.943], ["O", 0.3636, 0.6402, 0.606], ["Nb", 0.5578, 0.7037, 0.7675], ["O", 0.8733, 0.1869, 0.9638], ["O", 0.3179, 0.6238, 0.8739], ["O", 0.9642, 0.6489, 0.6553], ["O", 0.8555, 0.6487, 0.7521], ["O", 0.8335, 0.7052, 0.605], ["O", 0.916, 0.3953, 0.9189], ["O", 0.4118, 0.3637, 0.9106], ["O", 0.3385, 0.558, 0.8212], ["O", 0.0787, 0.9904, 0.6068], ["O", 0.03, 0.9677, 0.7557], ["O", 0.1609, 0.8128, 0.6043], ["O", 0.5011, 0.9957, 0.9639], ["O", 0.6234, 0.7372, 0.9004], ["O", 0.1772, 0.8147, 0.7569], ["O", 0.6323, 0.3211, 0.6071], ["O", 0.9774, 0.483, 0.6046], ["O", 0.4398, 0.994, 0.6089], ["Nb", 0.666, 0.0725, 0.8366], ["O", 0.3507, 0.1955, 0.607], ["O", 0.9052, 0.1494, 0.9125], ["Nb", 0.2912, 0.5059, 0.6341], ["O", 0.6011, 0.9711, 0.8039], ["O", 0.5108, 0.0939, 0.7692], ["O", 0.6823, 0.3453, 0.9627], ["O", 0.99, 0.7564, 0.8044], ["O", 0.4176, 0.2035, 0.8665], ["Nb", 0.3819, 0.1811, 0.699], ["Nb", 0.5027, 0.7704, 0.8792], ["O", 0.5244, 0.4918, 0.6045], ["O", 0.8266, 0.3334, 0.6513], ["O", 0.6642, 0.4547, 0.6555], ["Nb", 0.1624, 0.1665, 0.7561], ["O", 0.039, 0.35, 0.8636], ["O", 0.4168, 0.2046, 0.6617], ["O", 0.7546, 0.5203, 0.9129], ["O", 0.5758, 0.968, 0.7324], ["O", 0.3095, 0.1973, 0.9634], ["O", 0.5632, 0.6041, 0.7975], ["Nb", 0.5132, 0.2462, 0.7857], ["O", 0.0053, 0.0058, 0.9623], ["Sc", 0.3579, 0.8593, 0.7342], ["O", 0.577, 0.6, 0.7377], ["O", 0.1476, 0.363, 0.6068], ["O", 0.3461, 0.6925, 0.9633], ["O", 0.251, 0.7106, 0.7105]]}, "structure_after_r2scan": {"lattice_angstrom": [[9.567, 5.524, 0.0], [-9.567, 5.524, 0.0], [0.0, 0.0, 49.275]], "sites_fractional": [["Ga", 0.0023, 0.5027, 0.5672], ["Ga", 0.1689, 0.8353, 0.5701], ["Ga", 0.0066, 0.9999, 0.5729], ["Ga", 0.1678, 0.3348, 0.5691], ["Ga", 0.3357, 0.6619, 0.5712], ["Ga", 0.3348, 0.1708, 0.5672], ["Ga", 0.4995, 0.4984, 0.5705], ["Ga", 0.6686, 0.8336, 0.5641], ["Ga", 0.4992, 0.0029, 0.5714], ["Ga", 0.6659, 0.3343, 0.5699], ["Ga", 0.8378, 0.6683, 0.5704], ["Ga", 0.8374, 0.1696, 0.5697], ["N", 0.1736, 0.671, 0.5572], ["N", 0.3348, 0.0015, 0.5563], ["N", 0.1657, 0.1673, 0.5566], ["N", 0.3358, 0.499, 0.5558], ["N", 0.5006, 0.8355, 0.5579], ["N", 0.5017, 0.3359, 0.5556], ["N", 0.667, 0.6656, 0.557], ["N", 0.8377, 0.001, 0.5578], ["N", 0.6675, 0.166, 0.5577], ["N", 0.8329, 0.4997, 0.5564], ["N", 0.0037, 0.8345, 0.5563], ["N", 0.0012, 0.3343, 0.5553], ["Ga", 0.1682, 0.668, 0.5172], ["Ga", 0.333, 0.9997, 0.5168], ["Ga", 0.1659, 0.1666, 0.5171], ["Ga", 0.3336, 0.4995, 0.5169], ["Ga", 0.4982, 0.8337, 0.517], ["Ga", 0.5004, 0.3341, 0.5165], ["Ga", 0.6665, 0.6646, 0.5166], ["Ga", 0.8363, 0.0018, 0.517], ["Ga", 0.6665, 0.1666, 0.5175], ["Ga", 0.8328, 0.5, 0.5169], ["Ga", 0.0009, 0.8339, 0.5173], ["Ga", 0.0006, 0.3335, 0.5164], ["N", 0.0, 0.5, 0.5037], ["N", 0.1667, 0.8333, 0.5037], ["N", 0.0, 0.0, 0.5037], ["N", 0.1667, 0.3333, 0.5037], ["N", 0.3333, 0.6667, 0.5037], ["N", 0.3333, 0.1667, 0.5037], ["N", 0.5, 0.5, 0.5037], ["N", 0.6667, 0.8333, 0.5037], ["N", 0.5, 0.0, 0.5037], ["N", 0.6667, 0.3333, 0.5037], ["N", 0.8333, 0.6667, 0.5037], ["N", 0.8333, 0.1667, 0.5037], ["Ga", 0.0, 0.5, 0.464], ["Ga", 0.1667, 0.8333, 0.464], ["Ga", 0.0, 0.0, 0.464], ["Ga", 0.1667, 0.3333, 0.464], ["Ga", 0.3333, 0.6667, 0.464], ["Ga", 0.3333, 0.1667, 0.464], ["Ga", 0.5, 0.5, 0.464], ["Ga", 0.6667, 0.8333, 0.464], ["Ga", 0.5, 0.0, 0.464], ["Ga", 0.6667, 0.3333, 0.464], ["Ga", 0.8333, 0.6667, 0.464], ["Ga", 0.8333, 0.1667, 0.464], ["N", 0.1667, 0.6667, 0.451], ["N", 0.3333, 1.0, 0.451], ["N", 0.1667, 0.1667, 0.451], ["N", 0.3333, 0.5, 0.451], ["N", 0.5, 0.8333, 0.451], ["N", 0.5, 0.3333, 0.451], ["N", 0.6667, 0.6667, 0.451], ["N", 0.8333, 1.0, 0.451], ["N", 0.6667, 0.1667, 0.451], ["N", 0.8333, 0.5, 0.451], ["N", 0.0, 0.8333, 0.451], ["N", 1.0, 0.3333, 0.451], ["Ga", 0.1667, 0.6667, 0.4113], ["Ga", 0.3333, 1.0, 0.4113], ["Ga", 0.1667, 0.1667, 0.4113], ["Ga", 0.3333, 0.5, 0.4113], ["Ga", 0.5, 0.8333, 0.4113], ["Ga", 0.5, 0.3333, 0.4113], ["Ga", 0.6667, 0.6667, 0.4113], ["Ga", 0.8333, 1.0, 0.4113], ["Ga", 0.6667, 0.1667, 0.4113], ["Ga", 0.8333, 0.5, 0.4113], ["Ga", 0.0, 0.8333, 0.4113], ["Ga", 1.0, 0.3333, 0.4113], ["N", 0.0, 0.5, 0.3983], ["N", 0.1667, 0.8333, 0.3983], ["N", 0.0, 0.0, 0.3983], ["N", 0.1667, 0.3333, 0.3983], ["N", 0.3333, 0.6667, 0.3983], ["N", 0.3333, 0.1667, 0.3983], ["N", 0.5, 0.5, 0.3983], ["N", 0.6667, 0.8333, 0.3983], ["N", 0.5, 0.0, 0.3983], ["N", 0.6667, 0.3333, 0.3983], ["N", 0.8333, 0.6667, 0.3983], ["N", 0.8333, 0.1667, 0.3983], ["Ga", 0.0, 0.5, 0.3586], ["Ga", 0.1667, 0.8333, 0.3586], ["Ga", 0.0, 0.0, 0.3586], ["Ga", 0.1667, 0.3333, 0.3586], ["Ga", 0.3333, 0.6667, 0.3586], ["Ga", 0.3333, 0.1667, 0.3586], ["Ga", 0.5, 0.5, 0.3586], ["Ga", 0.6667, 0.8333, 0.3586], ["Ga", 0.5, 0.0, 0.3586], ["Ga", 0.6667, 0.3333, 0.3586], ["Ga", 0.8333, 0.6667, 0.3586], ["Ga", 0.8333, 0.1667, 0.3586], ["N", 0.1667, 0.6667, 0.3456], ["N", 0.3333, 1.0, 0.3456], ["N", 0.1667, 0.1667, 0.3456], ["N", 0.3333, 0.5, 0.3456], ["N", 0.5, 0.8333, 0.3456], ["N", 0.5, 0.3333, 0.3456], ["N", 0.6667, 0.6667, 0.3456], ["N", 0.8333, 1.0, 0.3456], ["N", 0.6667, 0.1667, 0.3456], ["N", 0.8333, 0.5, 0.3456], ["N", 0.0, 0.8333, 0.3456], ["N", 1.0, 0.3333, 0.3456], ["H", 0.3333, 1.0, 0.3249], ["H", 0.1667, 0.1667, 0.3249], ["H", 0.3333, 0.5, 0.3249], ["H", 0.5, 0.8333, 0.3249], ["H", 0.6667, 0.6667, 0.3249], ["H", 0.6667, 0.1667, 0.3249], ["H", 0.8333, 0.5, 0.3249], ["H", 0.0, 0.8333, 0.3249], ["H", 1.0, 0.3333, 0.3249], ["Ga", 0.0001, 0.4963, 0.0001], ["Ga", 0.1656, 0.8345, 0.9975], ["Ga", 0.9989, 0.9997, 0.9996], ["Ga", 0.1642, 0.3342, 0.0023], ["Ga", 0.3317, 0.6658, 0.0005], ["Ga", 0.3306, 0.1675, 0.9998], ["Ga", 0.4976, 0.4997, 0.9994], ["Ga", 0.6676, 0.8328, 0.9998], ["Ga", 0.5004, 0.0011, 0.0007], ["Ga", 0.6678, 0.3324, 0.0003], ["Ga", 0.8375, 0.6624, 0.9993], ["Ga", 0.8364, 0.1672, 0.9993], ["N", 0.1655, 0.6687, 0.0119], ["N", 0.3322, 0.001, 0.012], ["N", 0.1643, 0.1657, 0.0134], ["N", 0.3338, 0.5016, 0.0136], ["N", 0.5002, 0.833, 0.0134], ["N", 0.4999, 0.3332, 0.0123], ["N", 0.6686, 0.6646, 0.0114], ["N", 0.8329, 0.999, 0.0126], ["N", 0.6686, 0.166, 0.0125], ["N", 0.8339, 0.4968, 0.0138], ["N", 0.0002, 0.8332, 0.0123], ["N", 0.9984, 0.3317, 0.0144], ["Ga", 0.1662, 0.6673, 0.052], ["Ga", 0.3326, 0.9998, 0.0521], ["Ga", 0.1661, 0.1662, 0.0528], ["Ga", 0.3337, 0.5006, 0.0529], ["Ga", 0.5002, 0.8333, 0.0527], ["Ga", 0.5001, 0.3334, 0.0523], ["Ga", 0.6672, 0.6663, 0.0519], ["Ga", 0.8335, 0.0002, 0.0523], ["Ga", 0.6675, 0.1668, 0.0524], ["Ga", 0.8336, 0.4997, 0.0528], ["Ga", 0.0003, 0.8333, 0.052], ["Ga", 0.9993, 0.3332, 0.0532], ["N", 0.0, 0.5, 0.0657], ["N", 0.1667, 0.8333, 0.0657], ["N", 0.0, 0.0, 0.0657], ["N", 0.1667, 0.3333, 0.0657], ["N", 0.3333, 0.6667, 0.0657], ["N", 0.3333, 0.1667, 0.0657], ["N", 0.5, 0.5, 0.0657], ["N", 0.6667, 0.8333, 0.0657], ["N", 0.5, 0.0, 0.0657], ["N", 0.6667, 0.3333, 0.0657], ["N", 0.8333, 0.6667, 0.0657], ["N", 0.8333, 0.1667, 0.0657], ["Ga", 0.0, 0.5, 0.1054], ["Ga", 0.1667, 0.8333, 0.1054], ["Ga", 0.0, 0.0, 0.1054], ["Ga", 0.1667, 0.3333, 0.1054], ["Ga", 0.3333, 0.6667, 0.1054], ["Ga", 0.3333, 0.1667, 0.1054], ["Ga", 0.5, 0.5, 0.1054], ["Ga", 0.6667, 0.8333, 0.1054], ["Ga", 0.5, 0.0, 0.1054], ["Ga", 0.6667, 0.3333, 0.1054], ["Ga", 0.8333, 0.6667, 0.1054], ["Ga", 0.8333, 0.1667, 0.1054], ["N", 0.1667, 0.6667, 0.1184], ["N", 0.3333, 1.0, 0.1184], ["N", 0.1667, 0.1667, 0.1184], ["N", 0.3333, 0.5, 0.1184], ["N", 0.5, 0.8333, 0.1184], ["N", 0.5, 0.3333, 0.1184], ["N", 0.6667, 0.6667, 0.1184], ["N", 0.8333, 1.0, 0.1184], ["N", 0.6667, 0.1667, 0.1184], ["N", 0.8333, 0.5, 0.1184], ["N", 0.0, 0.8333, 0.1184], ["N", 1.0, 0.3333, 0.1184], ["Ga", 0.1667, 0.6667, 0.1581], ["Ga", 0.3333, 1.0, 0.1581], ["Ga", 0.1667, 0.1667, 0.1581], ["Ga", 0.3333, 0.5, 0.1581], ["Ga", 0.5, 0.8333, 0.1581], ["Ga", 0.5, 0.3333, 0.1581], ["Ga", 0.6667, 0.6667, 0.1581], ["Ga", 0.8333, 1.0, 0.1581], ["Ga", 0.6667, 0.1667, 0.1581], ["Ga", 0.8333, 0.5, 0.1581], ["Ga", 0.0, 0.8333, 0.1581], ["Ga", 1.0, 0.3333, 0.1581], ["N", 0.0, 0.5, 0.1711], ["N", 0.1667, 0.8333, 0.1711], ["N", 0.0, 0.0, 0.1711], ["N", 0.1667, 0.3333, 0.1711], ["N", 0.3333, 0.6667, 0.1711], ["N", 0.3333, 0.1667, 0.1711], ["N", 0.5, 0.5, 0.1711], ["N", 0.6667, 0.8333, 0.1711], ["N", 0.5, 0.0, 0.1711], ["N", 0.6667, 0.3333, 0.1711], ["N", 0.8333, 0.6667, 0.1711], ["N", 0.8333, 0.1667, 0.1711], ["Ga", 0.0, 0.5, 0.2108], ["Ga", 0.1667, 0.8333, 0.2108], ["Ga", 0.0, 0.0, 0.2108], ["Ga", 0.1667, 0.3333, 0.2108], ["Ga", 0.3333, 0.6667, 0.2108], ["Ga", 0.3333, 0.1667, 0.2108], ["Ga", 0.5, 0.5, 0.2108], ["Ga", 0.6667, 0.8333, 0.2108], ["Ga", 0.5, 0.0, 0.2108], ["Ga", 0.6667, 0.3333, 0.2108], ["Ga", 0.8333, 0.6667, 0.2108], ["Ga", 0.8333, 0.1667, 0.2108], ["N", 0.1667, 0.6667, 0.2238], ["N", 0.3333, 1.0, 0.2238], ["N", 0.1667, 0.1667, 0.2238], ["N", 0.3333, 0.5, 0.2238], ["N", 0.5, 0.8333, 0.2238], ["N", 0.5, 0.3333, 0.2238], ["N", 0.6667, 0.6667, 0.2238], ["N", 0.8333, 1.0, 0.2238], ["N", 0.6667, 0.1667, 0.2238], ["N", 0.8333, 0.5, 0.2238], ["N", 0.0, 0.8333, 0.2238], ["N", 1.0, 0.3333, 0.2238], ["H", 0.3333, 1.0, 0.2445], ["H", 0.1667, 0.1667, 0.2445], ["H", 0.3333, 0.5, 0.2445], ["H", 0.5, 0.8333, 0.2445], ["H", 0.6667, 0.6667, 0.2445], ["H", 0.6667, 0.1667, 0.2445], ["H", 0.8333, 0.5, 0.2445], ["H", 0.0, 0.8333, 0.2445], ["H", 1.0, 0.3333, 0.2445], ["Nb", 0.4732, 0.5017, 0.8302], ["O", 0.8675, 0.1886, 0.6067], ["O", 0.056, 0.2296, 0.7542], ["O", 0.2124, 0.9956, 0.6593], ["O", 0.865, 0.6338, 0.9634], ["Nb", 0.6353, 0.9843, 0.7651], ["Nb", 0.1854, 0.4789, 0.8466], ["O", 0.9454, 0.806, 0.9146], ["O", 0.6647, 0.1946, 0.8612], ["O", 0.7075, 0.8497, 0.7634], ["O", 0.9926, 0.4673, 0.9633], ["O", 0.2006, 0.0723, 0.9117], ["Sc", 0.7797, 0.6672, 0.8923], ["O", 0.7233, 0.9651, 0.8661], ["O", 0.7986, 0.151, 0.7718], ["O", 0.5516, 0.1477, 0.8165], ["Sc", 0.9939, 0.8198, 0.6278], ["O", 0.8455, 0.1258, 0.828], ["O", 0.067, 0.1039, 0.8695], ["O", 0.2412, 0.434, 0.7111], ["O", 0.4291, 0.7353, 0.7604], ["O", 0.196, 0.1266, 0.7153], ["O", 0.139, 0.4173, 0.6522], ["O", 0.7777, 0.4276, 0.8288], ["O", 0.773, 0.4612, 0.7061], ["Nb", 0.2289, 0.5449, 0.6881], ["O", 0.3571, 0.0033, 0.7074], ["O", 0.1638, 0.8581, 0.9599], ["O", 0.6489, 0.8327, 0.9623], ["O", 0.0578, 0.0993, 0.7951], ["O", 0.3736, 0.3569, 0.6496], ["Nb", 0.2705, 0.2186, 0.8833], ["Nb", 0.9667, 0.1978, 0.7953], ["Nb", 0.5422, 0.3634, 0.6346], ["O", 0.3064, 0.1676, 0.7702], ["Nb", 0.9341, 0.5987, 0.8321], ["O", 0.0717, 0.3664, 0.8106], ["Nb", 0.997, 0.3025, 0.9373], ["O", 0.4843, 0.2997, 0.7068], ["O", 0.093, 0.5871, 0.842], ["Nb", 0.9839, 0.7474, 0.7615], ["O", 0.3826, 0.6031, 0.6611], ["Nb", 0.3283, 0.0286, 0.6256], ["O", 0.4818, 0.3258, 0.8138], ["O", 0.5889, 0.4595, 0.8577], ["Nb", 0.5797, 0.2908, 0.8462], ["O", 0.1637, 0.3461, 0.9649], ["O", 0.4789, 0.8904, 0.8536], ["Nb", 0.6266, 0.4346, 0.7276], ["Nb", 0.9887, 0.3524, 0.6251], ["Nb", 0.8828, 0.5152, 0.6732], ["O", 0.1618, 0.3113, 0.9172], ["Nb", 0.0818, 0.932, 0.9371], ["O", 0.2995, 0.3656, 0.8556], ["Nb", 0.3145, 0.3342, 0.9437], ["O", 0.5666, 0.6783, 0.8441], ["O", 0.6083, 0.3306, 0.76], ["O", 0.039, 0.5253, 0.6894], ["O", 0.8931, 0.6863, 0.8579], ["Nb", 0.9155, 0.13, 0.8718], ["O", 0.4798, 0.8367, 0.9093], ["Nb", 0.498, 0.837, 0.9473], ["O", 0.4576, 0.4815, 0.9623], ["Nb", 0.8295, 0.4741, 0.9431], ["O", 0.3593, 0.6344, 0.6066], ["Nb", 0.5526, 0.6723, 0.762], ["O", 0.872, 0.1795, 0.9625], ["O", 0.3264, 0.612, 0.8717], ["O", 0.9572, 0.6931, 0.6617], ["O", 0.8195, 0.6124, 0.7483], ["O", 0.848, 0.6828, 0.6064], ["O", 0.9204, 0.3936, 0.9182], ["O", 0.4, 0.3443, 0.9088], ["O", 0.3227, 0.5296, 0.8191], ["O", 0.0291, 0.9905, 0.6089], ["O", 0.0009, 0.9237, 0.7527], ["O", 0.1798, 0.8534, 0.6089], ["O", 0.5022, 0.9896, 0.9631], ["O", 0.6266, 0.7111, 0.8962], ["O", 0.1436, 0.7632, 0.7479], ["O", 0.6359, 0.3317, 0.6062], ["O", 0.0145, 0.4998, 0.6044], ["O", 0.4638, 0.0005, 0.6088], ["Nb", 0.6329, 0.0318, 0.8367], ["O", 0.3397, 0.1716, 0.6053], ["O", 0.8976, 0.1484, 0.908], ["Nb", 0.3285, 0.4862, 0.6311], ["O", 0.5916, 0.9355, 0.8037], ["O", 0.4692, 0.0335, 0.769], ["O", 0.6829, 0.338, 0.9627], ["O", 0.9754, 0.7051, 0.7993], ["O", 0.3937, 0.1805, 0.8644], ["Nb", 0.325, 0.1199, 0.6892], ["Nb", 0.517, 0.763, 0.8767], ["O", 0.4898, 0.4811, 0.608], ["O", 0.8667, 0.3685, 0.65], ["O", 0.6829, 0.4723, 0.6568], ["Nb", 0.1303, 0.1182, 0.7525], ["O", 0.0286, 0.3268, 0.8638], ["O", 0.4624, 0.1762, 0.6539], ["O", 0.7543, 0.5055, 0.9121], ["O", 0.5738, 0.965, 0.7306], ["O", 0.3048, 0.1842, 0.9627], ["O", 0.5479, 0.5745, 0.7928], ["Nb", 0.4774, 0.1935, 0.7833], ["O", 0.0001, 0.994, 0.9618], ["Sc", 0.3532, 0.8466, 0.7333], ["O", 0.5616, 0.5641, 0.7323], ["O", 0.1632, 0.3509, 0.6063], ["O", 0.3459, 0.6864, 0.9629], ["O", 0.3136, 0.7204, 0.7047]]}, "definitions": "The barrier for holes is the channel's valence edge less the insulator's, and that for electrons is the insulator's conduction edge less the channel's. By our own rule, the glass's valence edge passes over one filled level for every 20 anions, which in oxides usually puts it 0.2 to 0.7 eV under the highest, and with nitrogen can put it further. Its conduction edge passes over up to as many empty levels that are spread over fewer than ten atoms.", "run_times": ["r²SCAN and HSE06 on the channel's crystal (4 atoms): 11 s on 16 vCPUs (Intel Xeon).", "melt, quench and vibrations of the glass with PET-MAD, 6 runs (102 atoms): 826 to 1,678 s each on 4 vCPUs (AMD EPYC, Intel Xeon).", "r²SCAN relaxation of the glass in the DFT code, 6 runs (102 atoms): 285 to 1,384 s each on 16 vCPUs (AMD EPYC, Intel Xeon).", "levels of the glass in the DFT code, once with HSE06 and twice with dielectric-dependent PBE0, 6 runs (102 atoms): 397 to 755 s each on 16 vCPUs (AMD EPYC, Intel Xeon).", "melt and quench of the insulator on the channel with PET-MAD, 10 runs (279 atoms): 1,166 to 1,823 s each on 16 vCPUs (AMD EPYC).", "r²SCAN relaxation of the stack in the DFT code, 10 runs (369 atoms): 502 to 1,402 s each on 16 vCPUs (AMD EPYC, Intel Xeon)."]}